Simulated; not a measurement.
{"formula": "KYMgCl6", "space_group": "P-31c", "property": "relaxed structure and formation energy", "method": {"name": "r²SCAN+rVV10", "program": "dft"}, "notes": ["A learned potential took the relaxation's first steps, and DFT finished it. No distortion of lower symmetry was looked for, except any that an order of spins or orbitals brings, so the crystal may be unstable against one.", "The hull is built from a list of measured and predicted phases of these elements, in the same method. Most of those were relaxed by a learned potential and then loosely by DFT, which in a few left the potential's cell as it was.", "In our tests the cohesive energies of 22 transition metals missed by 0.4 eV per atom on average, and a compound carries its elements' errors in proportion.", "Our list of phases has no other structure of this formula, so none was compared.", "The gap of a halide in r²SCAN+rVV10 is typically 25 to 35% too narrow, by our tests."], "structure": {"cell": {"a": 6.694, "c": 13.178}, "sites": [["K", "2b", 0, 0, 0], ["Y", "2c", "1/3", "2/3", 0.25], ["Mg", "2d", "2/3", "1/3", 0.25], ["Cl", "12i", 0.0147, 0.3776, 0.6392]], "relaxed_in": "r²SCAN+rVV10", "before_relaxation": {"source": "a calculated one from the Alexandria database", "space_group": "P-31c", "cell": {"a": 6.785, "c": 13.815}, "sites": [["K", "2b", 0, 0, 0], ["Y", "2c", "1/3", "2/3", 0.25], ["Mg", "2d", "2/3", "1/3", 0.25], ["Cl", "12i", 0.0137, 0.3791, 0.6435]]}}, "values": {"formation_energy_eV_per_atom": -2.469, "energy_above_hull_meV_per_atom": 19, "cohesive_energy_eV_per_atom": 4.13, "band_gap_eV": 5.74, "gap_is_direct": false, "least_direct_gap_eV": 5.77, "density_g_per_cm3": 2.37, "volume_Å3_per_atom": 28.41, "magnetic_order": "none", "dimensions_of_bonding": 3, "is_polar": false, "nearest_neighbours_Å": {"Mg–Cl": 2.51, "Y–Cl": 2.64, "K–Cl": 3.08}, "neighbours": {"K": "6 Cl at 3.08 Å [KCl₆ octahedron]", "Y": "6 Cl at 2.64 Å [YCl₆ octahedron, angles 80 to 96°]", "Mg": "6 Cl at 2.51 Å [MgCl₆ octahedron, angles 85 to 96°]", "Cl": "1 Mg at 2.51 Å, 1 Y at 2.64 Å and 1 K at 3.08 Å"}, "shortest_distances_of_other_pairs_Å": {"Y–Mg": 3.86}, "lowest_mixture_of_other_formulas": [{"formula": "KY2Cl7", "space_group": "P2_1/c", "share_of_atoms": 0.37, "formation_energy_eV_per_atom": -2.654, "structure_is_from": "the Materials Project"}, {"formula": "MgCl2", "space_group": "R-3m", "share_of_atoms": 0.333, "formation_energy_eV_per_atom": -2.229, "structure_is_from": "the Materials Project"}, {"formula": "K2YCl5", "space_group": "Pnma", "share_of_atoms": 0.296, "formation_energy_eV_per_atom": -2.572, "structure_is_from": "the Materials Project"}], "energy_above_that_mixture_meV_per_atom": 19}, "notes_on_the_results": {"notes": ["Through its 6 Cl, Y shares edges with 3 Mg. Through its 6 Cl, Mg shares edges with 3 Y. That count leaves out K.", "The formation energy is relative to bcc K, hcp Y (ferromagnetic in r²SCAN+rVV10, unlike the real metal; the moments lower that metal by about 40 meV per Y atom), hcp Mg and Cl₂ molecules.", "The relaxed crystal is itself among the listed phases, one from Alexandria.", "No moments survive from a start with parallel spins.", "The band gap is indirect, from a point near k = (0.39, 0, 0) to Γ. The least direct gap lies at Γ. Here k is in the reciprocal axes of the conventional cell."], "on_the_method": {"known_error": "On compounds with a large volume per atom in our tests, it missed measured formation enthalpies by 0.06 eV per atom and volumes by 1.7% on average. Its competing phases and elements may have used any of our builds. Put on one zero, their energies agreed within 0.13 meV per atom in nine of ten, but about one magnetic run in fifty ended in another state."}}, "run_times": {"relaxation_and_ground_state": ["The learned potential PET-MAD, first guess at the structure, which DFT may not use (18 atoms): 12 s on 4 vCPUs (Intel Xeon).", "r²SCAN+rVV10 single point (18 atoms, 32 k-points, spin-polarised): 29 s on 4 vCPUs (Intel Xeon).", "r²SCAN+rVV10 single point (18 atoms, 108 k-points): 10 s on 16 vCPUs (Intel Xeon).", "r²SCAN+rVV10 relaxation (18 atoms, 32 k-points, 6 steps): 15 s on 16 vCPUs (Intel Xeon).", "r²SCAN+rVV10 single point with band energies, 2 runs (18 atoms, 32 k-points): 9 s (bands at 21 k-points) and 15 s (bands at 25 k-points) on 16 vCPUs (Intel Xeon).", "Together these used 16 vCPU-minutes."]}}